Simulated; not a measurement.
{"material": "amorphous SiO₂/largely crystalline HfO₂ with an oxide layer of 75% Ta and 25% Li", "family": "dipole layers between amorphous silica and largely crystalline hafnia", "design": {"dopant": "Li", "codopant": "Ta", "share": 75}, "added_cations_1e14_per_cm2": {"Li": 1.81, "Ta": 5.44}, "method": "Learned potentials made this structure. NEP89 quenched the two films, and PET-MAD relaxed them, and then, with every mass set to 25 u, melted the middle of the stack at 5000 K, held it at 3200 K for 4.5 ps, cooled it to 1400 K in 9 ps and then to 100 K, and relaxed it. r²SCAN at 500 eV (PAW, Γ point, dipole correction) then relaxed it for up to 12 steps, towards 0.12 eV/Å. Atoms tagged 0 stayed where the potentials put them, and those tagged 2 moved as one body. The undoped stacks' and crystalline oxides' values were calculated beforehand in the DFT code, with the same PAW files. A threshold shift is the vacuum step of a blank, which is the same stack with a layer of HfO₂, less this stack's.", "check_against_measurements": "This method missed its check: for six elements, differences between mean shifts were 0.32 V off, where 0.25 was allowed and predicting no change gives 0.44. That supports a large change's direction, and not its size. The other quantities are unchecked. No measured shift was compared for Li.", "limits": "There is no silicon channel, gate metal or fixed charge, and the layer was put at the interface by hand. The potentials have no explicit long-range electrostatics. PET-MAD's energies favour large dipoles more than r²SCAN's do, so it probably exaggerates differences between layers. The slab's free faces can set its gap. The melt's height is fixed by an assumed volume for each oxide, which the added thickness mostly repeats.", "note": "This is one small glass. Its step scatters from glass to glass by 0.6 to 1.2 V, depending on the layer, so only the mean of many is a prediction. A state's shares are as the DFT code divides it among the atoms, and another division would give other shares.", "zero_of_the_shifts": "The blank only adds HfO₂ to HfO₂, which should shift nothing, yet its vacuum step lies 0.26 ± 0.05 V from that of the stack with no layer, for an unknown cause. So the zero of these shifts is unsure by about that much, and those from the blank were mostly more negative than the measured ones.", "threshold_shift_of_all_cells_V": {"mean": -0.517, "standard_error": 0.08, "cells": 126, "mean_from_the_stack_with_no_layer": -0.257}, "r2SCAN": {"vacuum_step_hafnia_less_silica_eV": -2.147, "slab_gap_eV": 3.912, "highest_filled_state_shares": {"O": 0.94, "Si": 0.0, "Hf": 0.04, "Ta": 0.01, "Li": 0.0}, "lowest_empty_state_shares": {"O": 0.4, "Si": 0.0, "Hf": 0.25, "Ta": 0.34, "Li": 0.0}, "threshold_shift_V": 0.37, "largest_force_left_eV_per_angstrom": 0.092, "dopants": {"Li": {"effective_coordination_number": 3.35, "oxygen_bond_angstrom": 2.005, "share_of_its_oxygens_on_Si": 0.29, "share_of_its_oxygens_on_Hf": 0.29}, "Ta": {"effective_coordination_number": 4.69, "oxygen_bond_angstrom": 1.933, "share_of_its_oxygens_on_Si": 0.24, "share_of_its_oxygens_on_Hf": 0.69}}, "Si_O_Si_bridges": 42, "oxygens_on_one_Si": 12, "O_O_bonds": 0}, "structure_from_the_learned_potentials": {"cell_angstrom": [10.5, 10.5, 30.0], "elements": "O O Si O Si Si Si O O O O Si O O O O O O O Si O Si O Si O Si Si O O Si O Si O O O O O Si O O Si O Si Si O O Si O O O O Si Si O O O Si O Si O O O O O O O O Si O Si Si O O O O O Hf O O Hf Hf Hf O O Hf O O O O O Hf O O Hf Hf Hf Hf O O O O O Hf O Hf O O O Hf O O O O O O O Hf Hf Hf Hf Hf O Hf Hf O O O O O O Hf O O Hf O O O Hf O O Hf O O O O O O O O O O Ta Ta O O O O Ta Ta O O Li O Ta O O Li Ta", "tags": "101011100100100101101010100100100100001110111010000001001110011101100010112121111111211222211212121111211221211222221111112121111111211112211111111111111111111111111111", "positions_angstrom": [[3.303, 1.616, 10.416], [4.858, 1.587, 7.932], [5.028, 6.933, 9.833], [4.294, 5.002, 7.01], [8.267, 0.68, 11.28], [2.818, 2.305, 11.88], [8.301, 4.879, 12.627], [9.667, 4.363, 6.415], [8.791, 8.791, 8.558], [2.039, 2.391, 18.099], [9.619, 6.216, 8.078], [8.195, 3.984, 7.036], [4.318, 6.136, 11.015], [8.882, 0.385, 5.463], [7.023, 5.058, 6.679], [7.417, 1.932, 10.614], [2.601, 3.229, 6.199], [9.273, 1.235, 12.44], [1.108, 6.089, 11.861], [2.325, 1.642, 6.3], [9.048, 7.783, 15.318], [7.65, 1.052, 6.309], [4.418, 9.469, 17.604], [9.894, 7.629, 8.814], [1.328, 10.305, 14.116], [5.708, 5.776, 7.267], [1.197, 8.036, 6.539], [7.069, 5.154, 13.649], [0.794, 8.129, 8.136], [0.125, 5.529, 6.984], [5.9, 8.141, 10.535], [8.999, 10.402, 8.564], [2.305, 1.253, 7.903], [1.189, 2.427, 12.193], [0.942, 1.291, 5.557], [7.701, 0.554, 7.861], [5.988, 5.991, 8.855], [3.509, 1.893, 8.809], [3.378, 3.813, 12.14], [6.554, 7.688, 13.095], [10.112, 2.626, 12.136], [0.524, 9.231, 5.686], [6.204, 8.831, 11.982], [7.86, 0.333, 16.355], [5.698, 0.574, 18.892], [8.339, 3.732, 8.632], [7.714, 7.884, 16.258], [3.242, 3.494, 8.819], [4.696, 9.592, 7.375], [5.389, 7.23, 6.606], [7.774, 2.646, 6.256], [4.857, 0.524, 6.674], [4.173, 8.086, 7.283], [7.587, 4.423, 11.205], [3.883, 7.493, 8.777], [3.593, 0.827, 5.69], [8.221, 3.312, 10.182], [3.204, 1.133, 12.943], [6.161, 6.454, 14.091], [1.544, 5.079, 7.644], [6.196, 0.616, 5.776], [9.032, 6.274, 12.423], [9.771, 3.098, 10.613], [10.03, 7.542, 10.398], [0.556, 6.672, 5.918], [9.274, 0.273, 10.084], [9.386, 3.749, 13.087], [10.387, 0.167, 6.043], [2.803, 8.039, 6.422], [2.924, 4.26, 7.414], [10.333, 7.051, 11.893], [10.269, 0.291, 7.654], [5.164, 2.693, 21.235], [8.608, 0.716, 21.684], [6.212, 4.393, 22.713], [4.993, 9.679, 12.606], [1.937, 6.139, 23.69], [5.199, 6.176, 21.292], [0.662, 0.787, 20.558], [1.768, 6.098, 19.752], [5.092, 5.54, 18.193], [2.77, 8.465, 16.859], [9.993, 9.528, 19.257], [8.646, 7.988, 21.742], [9.622, 0.89, 23.468], [7.337, 9.194, 19.979], [1.165, 4.396, 20.417], [6.21, 0.892, 22.72], [8.408, 2.64, 23.814], [3.267, 7.891, 23.651], [7.1, 6.145, 22.095], [10.045, 5.848, 18.881], [3.658, 5.08, 19.513], [1.937, 9.636, 23.693], [4.165, 7.868, 21.861], [7.1, 2.642, 22.095], [1.615, 2.501, 20.016], [8.406, 6.135, 23.81], [7.822, 6.189, 20.209], [0.695, 7.71, 20.49], [0.884, 8.328, 15.818], [1.46, 7.29, 18.021], [9.624, 4.391, 23.455], [2.675, 9.605, 21.837], [6.764, 2.298, 18.186], [3.263, 0.889, 23.641], [0.186, 2.633, 22.751], [5.16, 9.653, 21.187], [7.1, 9.643, 22.098], [8.602, 4.247, 21.662], [4.971, 4.587, 16.301], [8.406, 9.637, 23.82], [0.185, 6.138, 22.754], [0.184, 9.636, 22.763], [6.21, 7.892, 22.722], [0.897, 4.386, 24.527], [4.221, 4.452, 21.781], [4.177, 0.966, 21.804], [2.977, 5.975, 12.485], [8.588, 4.402, 19.502], [3.661, 0.98, 17.939], [2.095, 6.022, 14.431], [9.622, 7.891, 23.463], [9.134, 7.741, 19.752], [3.265, 4.392, 23.639], [3.187, 0.894, 19.998], [2.76, 2.685, 21.823], [3.584, 8.249, 19.842], [8.518, 7.459, 17.655], [10.19, 2.687, 19.173], [10.338, 6.72, 16.836], [2.029, 9.999, 18.043], [0.897, 0.891, 24.537], [9.279, 0.87, 19.723], [5.855, 7.374, 18.566], [3.74, 6.659, 16.922], [7.708, 2.381, 20.061], [1.936, 2.638, 23.688], [0.896, 7.885, 24.535], [8.36, 0.776, 17.868], [1.571, 9.527, 19.952], [6.589, 4.352, 18.846], [6.749, 1.536, 16.185], [2.728, 6.216, 21.772], [3.761, 1.104, 15.896], [1.717, 4.803, 17.041], [3.115, 3.421, 15.019], [5.604, 2.669, 13.937], [7.118, 9.376, 16.454], [10.328, 8.377, 12.888], [4.608, 5.994, 13.967], [3.066, 5.19, 15.732], [5.435, 9.101, 19.188], [9.067, 0.047, 15.284], [6.585, 6.902, 15.632], [7.422, 9.911, 11.792], [0.329, 2.276, 15.87], [3.246, 9.68, 13.376], [0.119, 3.458, 17.131], [4.85, 2.632, 17.713], [2.764, 8.147, 12.496], [5.329, 3.869, 12.562], [8.586, 3.494, 17.629], [4.836, 2.647, 15.531], [3.507, 8.968, 15.054], [9.956, 4.986, 16.11], [1.963, 1.689, 14.812], [10.351, 9.289, 14.527]]}, "structure_after_r2SCAN": {"cell_angstrom": [10.5, 10.5, 30.0], "elements": "O O Si O Si Si Si O O O O Si O O O O O O O Si O Si O Si O Si Si O O Si O Si O O O O O Si O O Si O Si Si O O Si O O O O Si Si O O O Si O Si O O O O O O O O Si O Si Si O O O O O Hf O O Hf Hf Hf O O Hf O O O O O Hf O O Hf Hf Hf Hf O O O O O Hf O Hf O O O Hf O O O O O O O Hf Hf Hf Hf Hf O Hf Hf O O O O O O Hf O O Hf O O O Hf O O Hf O O O O O O O O O O Ta Ta O O O O Ta Ta O O Li O Ta O O Li Ta", "tags": "101011100100100101101010100100100100001110111010000001001110011101100010112121111111211222211212121111211221211222221111112121111111211112211111111111111111111111111111", "positions_angstrom": [[3.381, 1.567, 10.395], [4.858, 1.587, 7.932], [5.055, 6.94, 9.814], [4.294, 5.002, 7.01], [8.388, 0.624, 11.287], [2.947, 2.228, 11.864], [8.468, 4.799, 12.591], [9.667, 4.363, 6.415], [8.791, 8.791, 8.558], [2.52, 2.078, 17.914], [9.619, 6.216, 8.078], [8.195, 3.984, 7.036], [4.423, 6.08, 10.997], [8.882, 0.385, 5.463], [7.023, 5.058, 6.679], [7.515, 1.875, 10.637], [2.601, 3.229, 6.199], [9.417, 1.178, 12.419], [1.282, 5.996, 11.788], [2.325, 1.642, 6.3], [9.428, 7.515, 15.169], [7.65, 1.052, 6.309], [4.88, 9.173, 17.416], [9.894, 7.629, 8.814], [1.656, 10.143, 14.101], [5.708, 5.776, 7.267], [1.197, 8.036, 6.539], [7.231, 5.038, 13.6], [0.794, 8.129, 8.136], [0.125, 5.529, 6.984], [5.964, 8.125, 10.495], [8.999, 10.402, 8.564], [2.305, 1.253, 7.903], [1.326, 2.373, 12.15], [0.942, 1.291, 5.557], [7.701, 0.554, 7.861], [5.988, 5.991, 8.855], [3.509, 1.893, 8.809], [3.543, 3.728, 12.126], [6.681, 7.581, 13.028], [10.249, 2.557, 12.087], [0.524, 9.231, 5.686], [6.372, 8.76, 11.935], [8.256, 0.074, 16.212], [6.184, 0.283, 18.69], [8.339, 3.732, 8.632], [8.129, 7.613, 16.154], [3.242, 3.494, 8.819], [4.696, 9.592, 7.375], [5.389, 7.23, 6.606], [7.774, 2.646, 6.256], [4.857, 0.524, 6.674], [4.173, 8.086, 7.283], [7.72, 4.37, 11.187], [3.883, 7.493, 8.777], [3.593, 0.827, 5.69], [8.317, 3.247, 10.161], [3.364, 1.056, 12.9], [6.359, 6.343, 14.039], [1.544, 5.079, 7.644], [6.196, 0.616, 5.776], [9.213, 6.193, 12.424], [9.876, 3.025, 10.564], [10.086, 7.473, 10.378], [0.556, 6.672, 5.918], [9.367, 0.261, 10.062], [9.554, 3.682, 13.045], [10.387, 0.167, 6.043], [2.803, 8.039, 6.422], [2.924, 4.26, 7.414], [10.496, 6.944, 11.823], [10.269, 0.291, 7.654], [5.68, 2.362, 21.016], [9.121, 0.397, 21.478], [6.728, 4.061, 22.497], [5.22, 9.684, 12.556], [2.453, 5.808, 23.474], [5.718, 5.845, 21.077], [1.154, 0.462, 20.357], [2.252, 5.735, 19.504], [5.581, 5.237, 18.023], [3.198, 8.177, 16.712], [10.493, 9.204, 19.057], [9.164, 7.67, 21.528], [10.138, 0.559, 23.252], [7.854, 8.919, 19.776], [1.632, 4.072, 20.236], [6.726, 0.561, 22.504], [8.924, 2.309, 23.598], [3.782, 7.559, 23.435], [7.616, 5.813, 21.879], [10.54, 5.515, 18.666], [4.16, 4.727, 19.344], [2.453, 9.305, 23.478], [4.672, 7.527, 21.642], [7.616, 2.31, 21.879], [2.106, 2.177, 19.825], [8.922, 5.803, 23.594], [8.339, 5.877, 20.012], [1.21, 7.358, 20.298], [1.276, 8.095, 15.694], [1.872, 7.019, 17.837], [10.14, 4.059, 23.239], [3.186, 9.279, 21.63], [7.224, 2.033, 18.023], [3.778, 0.557, 23.425], [0.701, 2.301, 22.536], [5.669, 9.32, 20.978], [7.616, 9.311, 21.882], [9.112, 3.923, 21.457], [5.439, 4.328, 16.124], [8.921, 9.305, 23.605], [0.7, 5.806, 22.538], [0.7, 9.305, 22.547], [6.725, 7.561, 22.506], [1.413, 4.054, 24.312], [4.734, 4.12, 21.562], [4.692, 0.637, 21.589], [3.127, 5.849, 12.456], [9.095, 4.094, 19.307], [4.149, 0.69, 17.737], [2.32, 5.794, 14.456], [10.138, 7.559, 23.248], [9.666, 7.413, 19.545], [3.78, 4.061, 23.424], [3.685, 0.578, 19.797], [3.274, 2.358, 21.616], [4.076, 7.946, 19.628], [8.973, 7.116, 17.493], [10.676, 2.365, 18.98], [10.804, 6.402, 16.614], [2.5, 9.718, 17.864], [1.412, 0.559, 24.321], [9.771, 0.54, 19.518], [6.355, 7.072, 18.395], [4.184, 6.368, 16.842], [8.21, 2.066, 19.869], [2.452, 2.306, 23.472], [1.412, 7.553, 24.319], [8.825, 0.521, 17.683], [2.063, 9.196, 19.763], [7.074, 4.058, 18.686], [7.165, 1.274, 16.011], [3.241, 5.883, 21.557], [4.228, 0.844, 15.694], [2.186, 4.524, 16.994], [3.541, 3.2, 14.907], [5.99, 2.452, 13.725], [7.558, 9.108, 16.418], [10.62, 8.276, 12.773], [4.795, 5.884, 13.98], [3.488, 4.957, 15.611], [5.929, 8.811, 18.976], [9.402, -0.19, 15.104], [6.906, 6.739, 15.55], [7.625, 9.793, 11.766], [0.757, 1.963, 15.72], [3.494, 9.56, 13.333], [0.594, 3.152, 16.977], [5.311, 2.364, 17.543], [2.996, 8.042, 12.455], [5.572, 3.656, 12.362], [9.057, 3.206, 17.452], [5.286, 2.408, 15.347], [3.882, 8.723, 14.928], [10.443, 4.652, 15.922], [2.341, 1.518, 14.657], [10.708, 9.065, 14.452]]}, "run_times": ["melt and quench of 2 cells with the learned potential PET-MAD, 64 runs (168 atoms): 2,199 to 11,601 s each on 4 vCPUs (AMD EPYC, Intel Xeon).", "r²SCAN relaxation, 127 runs (168 atoms): 124 to 690 s each on 16 vCPUs (AMD EPYC, Intel Xeon).", "HSE06 single point, 4 runs (168 atoms): 436 to 1,161 s each on 16 vCPUs (AMD EPYC, Intel Xeon)."]}